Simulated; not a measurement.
{"formula": "NbOF3", "space_group": "Cmcm", "property": "lattice thermal conductivity", "of": {"temperature_K": 300}, "method": {"name": "the phonons' Boltzmann equation with three-phonon, four-phonon and isotope scattering, and wave-like tunnelling between branches, on forces from r²SCAN+rVV10", "program": "The DFT code, phono3py 4.13 and FourPhonon 1.3, with our own scripts for the force constants", "known_error": "In our test of r²SCAN+rVV10 near 300 K on 14 crystals of layers or chains, and none of molecules, it was typically a factor of 1.4 from the measured value, and mostly too high."}, "notes": ["The crystal is taken as perfectly ordered, and any mixing of its elements on one kind of site, as in a solid solution, would usually lower the conductivity, and greatly if their masses differ widely.", "The conductivity is a mean over directions, for the perfect lattice as it is at 0 K, whether or not that survives to this temperature.", "The force constants were fitted to the forces in 128 randomly displaced supercells, with Born charges found by perturbation theory with r²SCAN.", "Across weak bonds the value is the least sure: in three layered crystals, other random supercells moved it by 11 to 24%, and the ratio of the best direction to the worst by up to 37%.", "The strongest bonds set the cubic forces' share, which says little of a loosely held atom.", "The carriers' medians are weighted by the heat that each mode carries, and that of the free path needn't be the product of the other two. These medians follow whichever modes still carry the heat, so more scattering can raise them.", "The carriers' speed along a direction is only its part that way, and the figures that name no direction are of the mean.", "Branches are counted from the lowest at each wavevector.", "The phonons' mesh has 810 wavevectors, and a listed mode's share of the heat is that of all its equivalent wavevectors together. The modes nearest Γ also stand for the longer waves that the mesh misses, so their shares, and those of the lowest frequencies, depend on the mesh. The four-phonon rates are sampled at random, so the lifetime and share of a mode that is scattered mostly that way can be far off.", "Tunnelling between branches is in the conductivity, and is left out of the shares of the heat and of the medians.", "An element's sites are numbered in the order in which the structure lists them.", "Wavevectors q are in the reciprocal axes of the conventional cell.", "The remaining notes are on the crystal's structure and ground state.", "In a wide-gap oxide of Ti, V, Nb, Ta, Mo or W, the gap in r²SCAN+rVV10 is typically 0 to 15% below the measured edge of absorption, by our tests."], "caution": "Some of these results are doubtful; see the notes after them.", "values": {"conductivity_W_per_m_K": 4.6, "conductivity_by_axis_W_per_m_K": {"a": 1.3, "b": 5.5, "c": 7.0}, "isotopically_pure_conductivity_W_per_m_K": 4.6, "conductivity_in_100_nm_grains_W_per_m_K": 4.2, "conductivity_by_axis_within_one_100_nm_grain_W_per_m_K": {"a": 1.1, "b": 4.9, "c": 6.4}, "frequency_below_which_heat_is_carried_in_100_nm_grains_cm-1": {"50%": 104, "90%": 443}, "percent_of_heat_by_the_lowest_three_branches_in_100_nm_grains": 46, "lattice_thermal_diffusivity_mm2_per_s": 1.8, "isochoric_heat_capacity_MJ_per_m3_K": 2.58, "heat_carriers": {"median_free_path_nm": 6.4, "median_speed_km_per_s": 4.3, "median_lifetime_ps": 1.4, "percent_of_heat_capacity_that_carries_half_the_heat": 3.3}, "heat_carriers_along_the_best_direction": {"median_speed_km_per_s": 3.5, "median_lifetime_ps": 1.3, "percent_of_heat_capacity_that_carries_half_the_heat": 3.1}, "heat_carriers_along_the_worst_direction": {"median_speed_km_per_s": 1.6, "median_lifetime_ps": 3.2, "percent_of_heat_capacity_that_carries_half_the_heat": 0.56}, "frequency_below_which_heat_is_carried_cm-1": {"50%": 94, "90%": 372}, "percent_of_heat_by_frequency_cm-1": {"0 to 100": 52, "100 to 200": 26, "200 to 300": 8, "300 to 400": 5, "400 to 500": 1, "500 to 600": 0, "600 to 700": 1, "700 to 800": 3, "over 800": 3}, "percent_of_heat_by_branch": {"1": 9, "2": 27, "3": 15, "4": 7, "5": 5, "6": 5, "7 to 30": 32}, "modes_that_carry_the_most_heat": [{"branch": 3, "at": "q = (1/5, 1/9, 0)", "equivalent_wavevectors": 4, "frequency_cm-1": 53, "speed_km_per_s": 6.7, "lifetime_ps": 5.5, "percent_of_heat": 1.7}, {"branch": 2, "at": "q = (1/5, 2/9, 1/9)", "equivalent_wavevectors": 8, "frequency_cm-1": 60, "speed_km_per_s": 6.2, "lifetime_ps": 4.0, "percent_of_heat": 1.5}, {"branch": 2, "at": "q = (1/5, 1/9, 2/9)", "equivalent_wavevectors": 8, "frequency_cm-1": 60, "speed_km_per_s": 6.0, "lifetime_ps": 3.3, "percent_of_heat": 1.2}, {"branch": 2, "at": "q = (0, 1/9, 1/9)", "equivalent_wavevectors": 4, "frequency_cm-1": 26, "speed_km_per_s": 2.6, "lifetime_ps": 28, "percent_of_heat": 1.2}, {"branch": 3, "at": "q = (0, 1/9, 0)", "equivalent_wavevectors": 2, "frequency_cm-1": 49, "speed_km_per_s": 7.2, "lifetime_ps": 6.4, "percent_of_heat": 1.1}, {"branch": 2, "at": "q = (0, 2/9, 1/9)", "equivalent_wavevectors": 4, "frequency_cm-1": 56, "speed_km_per_s": 6.3, "lifetime_ps": 4.8, "percent_of_heat": 1.0}, {"branch": 2, "at": "q = (2/5, 2/9, 1/9)", "equivalent_wavevectors": 8, "frequency_cm-1": 67, "speed_km_per_s": 6.0, "lifetime_ps": 2.8, "percent_of_heat": 0.9}, {"branch": 2, "at": "q = (1/5, 0, 1/9)", "equivalent_wavevectors": 4, "frequency_cm-1": 45, "speed_km_per_s": 5.5, "lifetime_ps": 4.4, "percent_of_heat": 0.9}], "heat_capacity_weighted_anharmonic_linewidth_percent_of_frequency": 4.2, "cubic_forces_at_classical_thermal_displacements_percent_of_harmonic": 16, "four_phonon_percent_of_heat_carrying_phonons_scattering": 21, "tunnelling_percent_of_conductivity": 13}, "structure": {"cell": {"a": 8.184, "b": 5.575, "c": 5.615}, "sites": [["Nb", "4c", 0, 0.2236, 0.25], ["O", "4a", 0, 0, 0], ["F", "4b", 0, 0.5, 0], ["F", "8g", 0.224, 0.2902, 0.25]], "relaxed_in": "r²SCAN+rVV10", "starting_structure": "a calculated one from the Open Quantum Materials Database"}, "ground_state": {"method": "r²SCAN+rVV10", "program": "dft", "energy_above_hull_meV_per_atom": 0, "magnetic_order": "none"}, "notes_on_the_results": {"notes": ["The conductivity would be 29% higher without four-phonon scattering, and 2% lower in the relaxation-time approximation.", "Our own correction for the longest sound waves, which phono3py's mesh samples poorly, gives 5% of the conductivity.", "The grains' walls are taken to scatter every phonon. The conductivity in grains includes 0.58 W/(m K) of tunnelling, which was calculated again with the walls' scattering added to the modes' widths. The values by axis within one grain include tunnelling.", "Tunnelling isn't calculated again for the mean values without four-phonon scattering and with one isotope of each element, but is held at 0.58 W/(m K).", "By the fitted force constants, the lowest optical mode at Γ is 76 cm⁻¹, with 73% of its kinetic energy on F (73% on F1) and 23% on O; and the lowest mode of the waves that double the cell, at the zone-boundary point q = (1, 0, 0), is 46 cm⁻¹, moving the atoms mostly along c, with 83% of its kinetic energy on Nb and 11% on F. A mode can be low because its atoms are heavy, so these shares needn't show which atom is held most loosely.", "At 300 K its phonons are strongly damped. Heat then also shifts their frequencies, which is left out, and can change the value by a third or more.", "A separate calculation of its harmonic spectrum, by frozen waves, found no imaginary mode at its own wavevectors."]}, "run_times": {"this_property": ["Drawing of randomly displaced supercells: 2 s on 4 vCPUs (AMD EPYC).", "r²SCAN+rVV10 single point, 80 runs: from 6 s to 13 s (both of those: 50 atoms, 9 k-points) on 16 vCPUs (AMD EPYC), summing to 12 min.", "r²SCAN+rVV10 single point, 52 runs: from 8 s (30 atoms, 2×2×2 k-mesh) to 19 s (40 atoms, 2×2×2 k-mesh) on 4 vCPUs (AMD EPYC), summing to 11 min.", "r²SCAN DFPT permittivity and Born charges with their ground state (10 atoms, 72 k-points, further k-points of its own for the field's response): 26 s on 16 vCPUs (AMD EPYC).", "phono3py and FourPhonon, phonon Boltzmann transport with three-phonon scattering and randomly sampled four-phonon processes, after a fit of force constants to given forces (10 atoms, 810 three-phonon q-points): 3.6 min on 16 vCPUs (Intel Xeon).", "Together these used 4.9 vCPU-hours."]}}